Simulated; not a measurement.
{"material": "amorphous SiO₂/largely crystalline HfO₂ with an oxide layer of 75% Nb and 25% Dy", "family": "dipole layers between amorphous silica and largely crystalline hafnia", "design": {"dopant": "Dy", "codopant": "Nb", "share": 75}, "added_cations_1e14_per_cm2": {"Dy": 1.81, "Nb": 5.44}, "method": "Learned potentials made this structure. NEP89 quenched the two films, and PET-MAD relaxed them, and then, with every mass set to 25 u, melted the middle of the stack at 5000 K, held it at 3200 K for 4.5 ps, cooled it to 1400 K in 9 ps and then to 100 K, and relaxed it. r²SCAN in our DFT code at 500 eV (PAW, Γ point, dipole correction) then relaxed it for up to 12 steps, towards 0.12 eV/Å. Atoms tagged 0 stayed where the potentials put them, and those tagged 2 moved as one body. The undoped stacks' and crystalline oxides' values were calculated beforehand in our DFT code, with the same PAW files. A threshold shift is the vacuum step of a blank, which is the same stack with a layer of HfO₂, less this stack's. The learned potential is poor for open 4f shells, so it melted Y in place of Dy, and only the DFT relaxation tells the two apart. There Dy is trivalent, with its 4f electrons held in the core, so their levels are left out of the gap.", "check_against_measurements": "This method missed its check: for six elements, differences between mean shifts were 0.32 V off, where 0.25 was allowed and predicting no change gives 0.44. That supports a large change's direction, and not its size. The other quantities are unchecked. Measured with Dy alone, in other stacks: about −0.25 V from a 1 nm cap, of which an unknown share reached the interface (Van Elshocht et al., Journal of Vacuum Science and Technology B 27, 209, 2009). No measured shift was compared for Nb.", "limits": "There is no silicon channel, gate metal or fixed charge, and the layer was put at the interface by hand. The potentials have no explicit long-range electrostatics. PET-MAD's energies favour large dipoles more than r²SCAN's do, so it probably exaggerates differences between layers. The slab's free faces can set its gap. The melt's height is fixed by an assumed volume for each oxide, which the added thickness mostly repeats.", "note": "This is one small glass. Its step scatters from glass to glass by 0.6 to 1.2 V, depending on the layer, so only the mean of many is a prediction. A state's shares are as our DFT code divides it among the atoms, and another division would give other shares.", "caution": "Some of these results are doubtful; see the notes after them.", "zero_of_the_shifts": "The blank only adds HfO₂ to HfO₂, which should shift nothing, yet its vacuum step lies 0.26 ± 0.05 V from that of the stack with no layer, for an unknown cause. So the zero of these shifts is unsure by about that much, and those from the blank were mostly more negative than the measured ones. This layer's mean shift is negative from the blank and positive from the stack with no layer, so the calculation doesn't show which way it moves a threshold.", "threshold_shift_of_all_cells_V": {"mean": -0.151, "standard_error": 0.07, "cells": 128, "mean_from_the_stack_with_no_layer": 0.113}, "r2SCAN": {"vacuum_step_hafnia_less_silica_eV": -1.443, "slab_gap_eV": 3.567, "highest_filled_state_shares": {"O": 0.95, "Si": 0.0, "Hf": 0.04, "Nb": 0.0, "Dy": 0.0}, "lowest_empty_state_shares": {"O": 0.33, "Si": 0.01, "Hf": 0.02, "Nb": 0.64, "Dy": 0.01}, "threshold_shift_V": 0.074, "largest_force_left_eV_per_angstrom": 0.748, "dopants": {"Dy": {"effective_coordination_number": 6.66, "oxygen_bond_angstrom": 2.305, "share_of_its_oxygens_on_Si": 0.17, "share_of_its_oxygens_on_Hf": 0.83}, "Nb": {"effective_coordination_number": 4.55, "oxygen_bond_angstrom": 1.907, "share_of_its_oxygens_on_Si": 0.28, "share_of_its_oxygens_on_Hf": 0.52}}, "Si_O_Si_bridges": 43, "oxygens_on_one_Si": 10, "O_O_bonds": 0}, "structure_from_the_learned_potentials": {"cell_angstrom": [10.5, 10.5, 30.0], "elements": "O O Si O O O O Si Si O O Si O O O Si O O Si Si Si O O Si O O O Si O O Si Si O O O O O Si Si O O O Si Si O O Si O O Si O O O O O O O O O Si O Si Si O O O O Si Si O O Si Hf O O O Hf Hf O O O Hf O Hf O Hf Hf O O Hf Hf O O O O Hf O O O O Hf Hf O Hf Hf O O O O O O O O O Hf Hf Hf Hf O O O O O Hf O O Hf O O O O Hf O O O Hf Hf O O O Hf O O O O O O O O O O Nb O Nb Dy O O O O O Nb Nb O Nb O O Nb O O Dy", "tags": "10001011101011000110110111110011001110110101000100010101111001010000100011221212111121222222212221121212211211221112122212211111111212221122122111111111111111111111111111", "positions_angstrom": [[9.15, 2.659, 10.546], [0.514, 7.755, 8.198], [7.578, 5.099, 6.236], [5.448, 2.96, 7.59], [10.068, 0.459, 11.504], [6.96, 9.418, 6.019], [10.317, 7.768, 11.943], [7.811, 2.331, 11.479], [2.632, 0.536, 9.681], [1.35, 4.02, 5.652], [0.248, 9.756, 13.588], [0.034, 3.964, 6.636], [1.269, 1.461, 9.859], [5.577, 9.708, 12.426], [3.249, 5.728, 5.882], [6.077, 6.374, 8.49], [7.47, 6.648, 5.662], [9.668, 6.203, 9.829], [10.148, 1.379, 10.179], [3.808, 7.034, 6.646], [5.02, 3.77, 11.439], [6.606, 3.42, 11.677], [5.039, 7.69, 5.817], [2.713, 2.832, 13.228], [2.589, 4.366, 13.692], [7.446, 9.14, 10.623], [6.988, 1.127, 10.78], [5.326, 6.672, 11.47], [6.71, 7.757, 7.923], [0.316, 5.029, 7.828], [6.615, 10.341, 9.869], [4.386, 9.419, 11.302], [4.504, 6.445, 8.02], [2.979, 3.756, 7.723], [3.276, 1.959, 14.512], [3.081, 10.403, 11.164], [10.312, 5.289, 12.464], [4.164, 3.02, 8.547], [0.037, 6.309, 11.217], [8.263, 9.126, 13.127], [4.05, 3.232, 5.399], [1.46, 6.163, 10.248], [5.555, 2.891, 5.984], [9.781, 8.48, 13.301], [9.461, 0.794, 8.83], [3.743, 1.508, 8.956], [9.966, 0.881, 7.3], [5.104, 9.76, 9.9], [0.534, 10.145, 6.988], [2.902, 4.169, 6.132], [2.411, 9.718, 8.727], [6.07, 6.321, 10.078], [6.595, 4.036, 5.472], [3.896, 2.773, 12.112], [0.008, 2.388, 7.024], [5.519, 1.629, 16.354], [6.504, 7.305, 12.409], [4.824, 5.26, 12.073], [4.136, 7.799, 11.375], [0.559, 6.25, 8.838], [9.084, 4.483, 6.07], [6.99, 8.853, 12.181], [1.488, 8.949, 7.642], [4.632, 3.811, 9.874], [8.576, 0.774, 6.49], [6.12, 1.372, 5.809], [6.996, 5.216, 7.771], [7.029, 0.372, 6.745], [2.792, 5.4, 14.97], [2.605, 8.134, 6.756], [6.599, 0.377, 8.369], [6.583, 7.89, 6.298], [9.676, 3.922, 20.492], [9.629, 0.74, 15.203], [6.558, 5.545, 24.593], [1.639, 0.297, 22.787], [4.512, 3.692, 20.462], [2.75, 9.044, 23.069], [8.397, 8.995, 20.92], [9.416, 3.795, 22.588], [0.343, 2.279, 20.581], [7.219, 2.137, 19.15], [6.056, 0.374, 18.661], [9.909, 5.352, 14.443], [4.116, 2.047, 24.557], [1.811, 8.932, 19.191], [0.163, 0.293, 24.174], [4.169, 0.297, 22.593], [9.364, 2.046, 24.548], [2.753, 2.046, 23.078], [8.0, 5.544, 23.065], [9.363, 5.549, 24.544], [6.559, 9.04, 24.593], [3.085, 1.972, 20.769], [1.307, 2.045, 24.601], [5.414, 0.291, 24.178], [4.166, 3.794, 22.594], [0.474, 9.499, 17.331], [8.808, 0.422, 18.976], [6.885, 3.792, 22.786], [4.51, 7.322, 20.468], [5.413, 7.292, 24.171], [5.879, 7.288, 18.943], [5.414, 3.793, 24.179], [8.002, 2.043, 23.071], [8.251, 5.562, 20.884], [0.363, 8.925, 20.633], [1.636, 3.795, 22.788], [5.549, 5.487, 20.622], [3.015, 9.025, 20.958], [9.413, 7.293, 22.582], [6.886, 0.293, 22.784], [0.376, 5.571, 20.758], [8.364, 9.303, 16.964], [1.76, 2.271, 19.01], [0.161, 3.794, 24.176], [6.925, 5.572, 19.074], [2.75, 5.546, 23.071], [1.305, 5.547, 24.595], [9.417, 0.298, 22.586], [6.517, 5.641, 16.938], [4.164, 7.292, 22.587], [6.558, 2.041, 24.597], [4.489, 0.216, 20.543], [8.471, 3.935, 18.834], [8.299, 2.164, 20.875], [10.0, 0.334, 20.58], [5.644, 1.934, 20.61], [8.493, 7.121, 18.797], [3.091, 7.234, 18.994], [5.601, 9.093, 20.721], [0.161, 7.294, 24.168], [0.604, 7.192, 18.758], [1.632, 7.295, 22.776], [4.116, 9.042, 24.543], [8.0, 9.043, 23.063], [1.886, 5.596, 19.358], [1.215, 0.359, 19.432], [6.884, 7.294, 22.776], [1.308, 9.041, 24.593], [9.661, 7.262, 20.476], [9.365, 9.045, 24.539], [4.114, 5.547, 24.549], [1.332, 6.043, 15.147], [9.707, 7.472, 14.581], [5.47, 3.793, 15.021], [3.573, 10.064, 18.776], [3.094, 4.4, 16.279], [3.047, 5.573, 20.99], [8.305, 2.128, 17.158], [7.756, 5.486, 14.387], [4.673, 0.162, 17.29], [0.366, 1.907, 17.437], [4.064, 2.772, 15.97], [9.799, 7.532, 16.933], [5.933, 3.702, 18.871], [3.072, 3.916, 19.044], [1.246, 2.143, 12.989], [10.06, 3.434, 15.182], [4.216, 6.218, 14.832], [10.183, 1.077, 13.346], [9.565, 0.257, 16.999], [9.523, 5.372, 16.621], [6.084, 5.514, 15.197], [3.197, 1.709, 17.364], [4.848, 9.282, 16.277], [9.692, 3.457, 17.05], [0.539, 4.052, 18.653], [8.514, 1.97, 12.927], [7.226, 8.997, 19.078]]}, "structure_after_r2SCAN": {"cell_angstrom": [10.5, 10.5, 30.0], "elements": "O O Si O O O O Si Si O O Si O O O Si O O Si Si Si O O Si O O O Si O O Si Si O O O O O Si Si O O O Si Si O O Si O O Si O O O O O O O O O Si O Si Si O O O O Si Si O O Si Hf O O O Hf Hf O O O Hf O Hf O Hf Hf O O Hf Hf O O O O Hf O O O O Hf Hf O Hf Hf O O O O O O O O O Hf Hf Hf Hf O O O O O Hf O O Hf O O O O Hf O O O Hf Hf O O O Hf O O O O O O O O O O Nb O Nb Dy O O O O O Nb Nb O Nb O O Nb O O Dy", "tags": "10001011101011000110110111110011001110110101000100010101111001010000100011221212111121222222212221121212211211221112122212211111111212221122122111111111111111111111111111", "positions_angstrom": [[9.191, 2.669, 10.546], [0.514, 7.755, 8.198], [7.578, 5.099, 6.236], [5.448, 2.96, 7.59], [10.103, 0.432, 11.443], [6.96, 9.418, 6.019], [10.323, 7.798, 11.82], [7.864, 2.32, 11.49], [2.641, 0.532, 9.678], [1.35, 4.02, 5.652], [0.284, 9.77, 13.49], [0.034, 3.964, 6.636], [1.288, 1.469, 9.818], [5.605, 9.692, 12.428], [3.249, 5.728, 5.882], [6.077, 6.374, 8.49], [7.47, 6.648, 5.662], [9.679, 6.177, 9.814], [10.178, 1.388, 10.153], [3.808, 7.034, 6.646], [5.064, 3.774, 11.435], [6.643, 3.396, 11.685], [5.039, 7.69, 5.817], [2.721, 2.944, 13.221], [2.625, 4.498, 13.66], [7.468, 9.12, 10.615], [7.059, 1.104, 10.795], [5.363, 6.675, 11.469], [6.71, 7.757, 7.923], [0.316, 5.029, 7.828], [6.654, 10.336, 9.87], [4.408, 9.418, 11.302], [4.504, 6.445, 8.02], [2.979, 3.756, 7.723], [3.177, 2.029, 14.496], [3.094, 10.394, 11.16], [10.417, 5.3, 12.402], [4.164, 3.02, 8.547], [0.082, 6.324, 11.168], [8.294, 9.092, 13.123], [4.05, 3.232, 5.399], [1.492, 6.181, 10.208], [5.555, 2.891, 5.984], [9.839, 8.502, 13.193], [9.461, 0.794, 8.83], [3.743, 1.508, 8.956], [9.966, 0.881, 7.3], [5.132, 9.784, 9.913], [0.534, 10.145, 6.988], [2.902, 4.169, 6.132], [2.411, 9.718, 8.727], [6.092, 6.314, 10.075], [6.595, 4.036, 5.472], [3.941, 2.822, 12.148], [0.008, 2.388, 7.024], [5.56, 1.158, 15.479], [6.546, 7.293, 12.409], [4.883, 5.262, 12.072], [4.17, 7.795, 11.369], [0.559, 6.25, 8.838], [9.084, 4.483, 6.07], [7.019, 8.841, 12.172], [1.488, 8.949, 7.642], [4.648, 3.806, 9.874], [8.576, 0.774, 6.49], [6.12, 1.372, 5.809], [6.996, 5.216, 7.771], [7.029, 0.372, 6.745], [2.986, 5.423, 14.988], [2.605, 8.134, 6.756], [6.599, 0.377, 8.369], [6.583, 7.89, 6.298], [10.426, 4.091, 20.332], [10.302, 0.989, 15.157], [7.342, 5.716, 24.408], [2.423, 0.468, 22.602], [5.265, 3.844, 20.272], [3.534, 9.215, 22.884], [9.175, 9.176, 20.703], [10.2, 3.966, 22.404], [1.073, 2.429, 20.428], [7.963, 2.299, 18.967], [6.954, 0.608, 18.144], [9.924, 5.384, 14.333], [4.9, 2.218, 24.373], [2.58, 9.073, 18.924], [0.948, 0.464, 23.99], [4.953, 0.468, 22.408], [10.148, 2.217, 24.364], [3.537, 2.218, 22.893], [8.784, 5.715, 22.881], [10.147, 5.72, 24.36], [7.343, 9.211, 24.409], [3.817, 2.17, 20.644], [2.091, 2.216, 24.416], [6.198, 0.462, 23.993], [4.95, 3.965, 22.409], [1.401, 9.604, 17.103], [9.644, 0.569, 18.776], [7.669, 3.963, 22.602], [5.28, 7.511, 20.289], [6.197, 7.463, 23.987], [6.685, 7.462, 18.846], [6.198, 3.964, 23.994], [8.786, 2.215, 22.886], [9.012, 5.735, 20.712], [1.154, 9.064, 20.41], [2.42, 3.966, 22.603], [6.298, 5.643, 20.453], [3.777, 9.201, 20.754], [10.198, 7.464, 22.397], [7.67, 0.464, 22.599], [1.128, 5.746, 20.613], [9.286, 9.403, 16.793], [2.467, 2.472, 18.885], [0.945, 3.966, 23.992], [7.673, 5.74, 18.928], [3.534, 5.717, 22.887], [2.09, 5.718, 24.41], [10.202, 0.469, 22.402], [6.917, 5.83, 16.872], [4.948, 7.463, 22.403], [7.343, 2.212, 24.413], [5.111, 0.362, 20.316], [9.197, 4.081, 18.704], [9.031, 2.318, 20.702], [10.795, 0.456, 20.418], [6.344, 2.006, 20.303], [9.27, 7.272, 18.599], [3.868, 7.373, 18.817], [6.361, 9.364, 20.44], [0.945, 7.465, 23.984], [1.374, 7.327, 18.566], [2.417, 7.466, 22.592], [4.9, 9.213, 24.359], [8.784, 9.214, 22.879], [2.635, 5.766, 19.217], [2.037, 0.516, 19.273], [7.668, 7.465, 22.591], [2.092, 9.212, 24.409], [10.416, 7.431, 20.277], [10.149, 9.216, 24.354], [4.898, 5.718, 24.364], [1.685, 6.292, 15.327], [9.921, 7.455, 14.444], [5.826, 3.729, 15.314], [4.393, 10.067, 18.447], [3.268, 4.259, 16.135], [3.819, 5.759, 20.822], [8.988, 2.322, 17.017], [7.914, 5.388, 14.237], [5.598, -0.007, 16.952], [1.106, 2.077, 17.3], [4.309, 2.634, 15.834], [10.654, 7.543, 16.685], [6.692, 3.872, 18.722], [3.809, 4.096, 18.896], [1.297, 2.266, 12.797], [10.563, 3.6, 15.055], [4.488, 6.135, 14.864], [10.327, 1.139, 13.245], [10.467, 0.34, 16.909], [9.84, 5.481, 16.504], [6.316, 5.499, 15.227], [4.001, 1.854, 17.467], [6.126, 8.926, 16.4], [10.342, 3.613, 16.926], [1.238, 4.25, 18.513], [8.606, 1.982, 12.936], [8.007, 9.166, 18.81]]}, "notes_on_the_results": {"known_limit": "Where our DFT code holds a lanthanide's 4f shell in the core, it uses pslibrary's PAW files with an added f projector. That projector was set by agreement with VASP, so a repeat in VASP isn't wholly independent. "}, "run_times": ["melt and quench of 2 cells with the learned potential PET-MAD, 64 runs (170 atoms): 2,602 to 6,623 s each on 4 vCPUs (AMD EPYC, Intel Xeon).", "r²SCAN relaxation in our DFT code, 128 runs (170 atoms): 112 to 731 s each on 16 vCPUs (AMD EPYC, Intel Xeon).", "HSE06 single point in our DFT code, 4 runs (170 atoms): 587 to 910 s each on 16 vCPUs (AMD EPYC, Intel Xeon)."]}